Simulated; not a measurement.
{"material": "amorphous Sn₇₃W₁₆In₁₁ oxide", "family": "amorphous oxide semiconductors", "design": {"base": "Sn", "second": "In", "second_percent": 11, "third": "W", "third_percent": 16, "fourth": null, "fourth_percent": 0}, "nominal_atomic_percent": {"In": 3.54, "O": 67.79, "Sn": 23.51, "W": 5.15}, "method": "The learned potential PET-MAD-S 1.6 cooled 6 melts of about 101 atoms (starting temperature 3000 to 3600 K) at 66 to 80 K/ps, with its pressure corrected to DFT's, to 45% of their starting temperature, and then to 300 K in a few ps. r²SCAN+rVV10 then relaxed each glass's atoms and volume at 0 K. Springs kept the hot anions from pairing. So fast a quench leaves more disorder than a real glass has, and the composition may really crystallise or unmix. VASP then calculated the cells in r²SCAN+rVV10 at one k-point, without spin. A cell counts as relaxed if no force is over 0.15 eV/Å. A learned potential proposes how the ions follow a strain or a field, and directions in which it slides are pinned. That can leave one cell's modulus a fifth too high. The moduli are Voigt's averages, an upper bound. Neighbours are counted within 1.32 times the cation's usual distance to its three nearest anions, and their means are over the cations. The mean bond length averages each kind of bond's median. The formation energy is from the elements' crystals and molecules, whose runs had their own cutoff and k-meshes, with no correction. The electrons' responses are plain r²SCAN's. ε∞ is from our DFT code, by perturbation theory on a 3×3×3 mesh, with the cells as VASP had relaxed them. The ions' part of κ is VASP's, with Born charges from a finite field at one k-point. The spectrum is VASP's, of independent electrons on a 3×3×3 mesh, with the empty bands raised by HSE06's shift. Tauc's line is fitted where α is 30,000 to 200,000 per cm, and no gap is given where it ends well below the cells' lowest transitions. The index is at 633 nm, from our DFT code's ε∞, with that spectrum's dispersion.", "check_against_measurements": {"summary": "Against measurements on dense films and bulk glasses of oxides and oxynitrides, this method's mean error, and its root-mean-square error in a change, were: density 1% low and 5% (45 cases); Young's modulus 18% low and 21% (29 cases); index 1% high and 3% (34 cases); dielectric constant κ 3% low and 37% (76 cases); Tauc gap 13% low and 23% (31 cases, and 1 with no value). Over amorphous materials of all sorts, they were 1% high and 2% for 50 bond lengths, and 1% high and 13% for 53 coordination numbers. No formation energy or thermal conductivity was compared. Those cases had ε∞ from VASP's finite field at one k-point, so the index and κ with our DFT code's ε∞ haven't been compared with measurements.", "properties": {"density": {"bar": "met", "least_change_taken_as_resolved": "12%"}, "Young's modulus": {"bar": "missed, with an error in a change of 21% (23% among films), against a bar of 11% and 64% for predicting no change", "least_change_taken_as_resolved": "26%"}, "refractive index": {"bar": "missed, with an error in a change of 4.1% among films, against a bar of 3.5% and 19% for predicting no change", "least_change_taken_as_resolved": "7%"}, "dielectric constant κ": {"bar": "missed, with an error in a change of 37% (45% among films), against a bar of 15% and 90% for predicting no change", "least_change_taken_as_resolved": "57%"}, "mean bond length": {"bar": "missed, with an error in a change of 2.7% among films, against a bar of 2% and 22% for predicting no change", "least_change_taken_as_resolved": "4%"}, "mean coordination number": {"bar": "missed, with an error in a change of 13% (15% among films), against a bar of 10% and 69% for predicting no change", "least_change_taken_as_resolved": "17%"}}}, "density_g_per_cm3": {"mean": 6.642, "standard_error": 0.09, "cells": 6}, "youngs_modulus_gpa": {"mean": 119.841, "standard_error": 4.508, "cells": 5}, "refractive_index": {"mean": 2.123, "standard_error": 0.016, "cells": 4}, "static_dielectric_constant": {"mean": 15.228, "standard_error": 0.524, "cells": 4}, "tauc_gap_ev": {"mean": 3.17, "standard_error": 0.078, "cells": 4}, "mean_coordination": {"mean": 5.826, "standard_error": 0.051, "cells": 6}, "mean_bond_length_angstrom": {"mean": 2.048, "standard_error": 0.005, "cells": 6}, "formation_energy_ev_per_atom": {"mean": -1.835, "standard_error": 0.006, "cells": 6}, "reuss_lower_bound_on_youngs_modulus_gpa": 114.07, "neighbours": {"In": {"O": {"number": 5.955, "median_distance_angstrom": 2.166}}, "O": {"In": {"number": 0.32, "median_distance_angstrom": 2.166}, "Sn": {"number": 2.044, "median_distance_angstrom": 2.068}, "W": {"number": 0.407, "median_distance_angstrom": 1.855}}, "Sn": {"O": {"number": 5.901, "median_distance_angstrom": 2.068}}, "W": {"O": {"number": 5.387, "median_distance_angstrom": 1.855}}}, "spectrum": {"note": "Near and below the gap it includes the defect states that so fast a quench leaves.", "photon_energy_ev": [2.2, 2.7, 3.2, 3.7, 4.2, 4.7, 5.2, 5.7, 6.2], "epsilon_2": [0.0, 0.014, 0.061, 0.307, 0.773, 1.387, 2.183, 2.868, 3.323]}, "notes_on_the_results": {"remarks": ["Cell 6 gave no elastic constants. They came out unstable, which this method's noise can cause.", "HSE06's highest filled and lowest empty levels at Γ, which may be a defect's, lie 2.64, 2.57, 2.68, 2.98 eV apart in the cells. It puts the six levels on each side of the gap 1.10 eV further apart, on average, than r²SCAN does.", "Tauc's line is fitted to the cells' mean r²SCAN spectrum of independent electrons, raised by that much, where α is 30,000 to 200,000 cm⁻¹. α first reaches 10,000 cm⁻¹ at 3.40 eV and 100,000 cm⁻¹ at 4.50 eV.", "The cells' own indices are 2.120, 2.132, 2.157, 2.080, and those cells' mean density is 6.727 g/cm³."]}, "run_times": ["r²SCAN response to a field in our DFT code, 4 runs (98 to 102 atoms): 29 to 39 s each on one H100."]}